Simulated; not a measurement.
{"what": "Modifying a surface, as before an etch: OH replaced by F, on hydroxylated monoclinic HfO₂(001), with 7.6 bridging OH per nm²", "coverage": "8 exchanges in the cell, which is 7.6 per nm², or 2 for each (1×1) cell of the unreconstructed face", "series": "The coverage changes, through 1, 2, 4, 6 and 8 in the cell.", "method": "Plane-wave PAW DFT in our DFT code, with a smooth cutoff centred on 570 eV, a Γ-centred 2×2 mesh, a dipole correction, and Gaussian smearing of 0.02 eV, extrapolated to zero. Slabs and gases were relaxed in r²SCAN+rVV10. RPBE, rev-vdW-DF2 and HSE06 are single points on the r²SCAN+rVV10 structures and lattice, and of those only rev-vdW-DF2 has dispersion. The cell keeps the untreated lattice, so a modified layer can be strained. Energies have no zero-point, thermal or spin–orbit terms, and none is a barrier. Each slab's energy had a search for lower electronic states, spin-polarised ones included (a lighter one in HSE06). Each gas is the lowest of a few shapes, in each functional's own lowest spin, which needn't be the measured ground state.", "starting_surface": "Hf₃₂H₁₆O₇₂, over 105.5 Å². The slab was cut from the bulk crystal, with 4 trilayers, of which the lowest is held. Water was split on it, at places that were sought with the learned potential PET-MAD and ranked in r²SCAN+rVV10. Its back has the same ending, which is held too.", "search": "Basin hopping with short anneals, on the learned potentials PET-MAD-XS and PET-MAD-S (1.6), which have no spin, tried 16,948 structures, with the added atoms on the surface, in its bonds and beneath it. The lowest structures on like materials, from other starting surfaces and with other added elements were also tried here, first on a learned potential. The surface's own atoms could move, but none was added or lost beyond the exchange, which fixes only the net composition. A structure didn't count if a molecule had come off (but for a hydride that hydrogen bonds hold), if two like added atoms had bonded, if one lay among the held atoms, or if it stood over 6 Å above the starting top. DFT calculated 16 of them and relaxed 8, with PET-MAD-S choosing the optimiser's steps. The lowest in this cell needn't be the real surface's form, nor one that it can reach.", "known_errors": "This surface's values haven't been checked against measurements. On elemental metals, r²SCAN+rVV10 overbound 14 measured adatoms by a mean 12% of their bonds (0.41 eV), and RPBE erred by 5%. Against nine measured enthalpies of reactions among main-group gases, the bare electronic energies were off by a mean 2% (0.16 eV) in r²SCAN+rVV10, 8% in RPBE, 5% in rev-vdW-DF2 and 2% in HSE06. Against four of tungsten's fluorides, which also lack spin–orbit coupling, r²SCAN+rVV10 overbound by a mean 7% (0.9 eV). Removal energies haven't been checked against measurements, and aren't etch rates. They can jump by several eV between coverages, with how well the hole heals. Of about 1,600 whose remaining atoms another calculation also reached, a fifth were over 10% lower with the rest in its lowest known form. RPBE's removal energies can be far below the others'. In one test each on Si, TiN and HfO₂, relaxing the slabs in RPBE at its own volume raised them by 1, 5 and 19% (up to 0.65 eV), which closed under a fifth of that difference. A second search, twice as hard and from another seed, ended over 0.05 eV a cell above or below the first in 3 of 78 plain overlayers, and in 33 of 76 rebuilt layers. Those 33 differed by a median 3% of the mean reaction energy (0.04 eV), and four by over 10%. On the same structures and one k-point, VASP differed from our DFT code by a mean 0.7% in both 173 reaction energies (0.01 eV) and 100 removal energies (0.03 eV).", "lowest_structure_in_r²SCAN+rVV10": "The added atoms lie on the surface, and break none of its back bonds.", "reaction_energies_eV (negative is downhill)": [{"reaction": "OH(surface) + HF(g) → F(surface) + H₂O(g)", "mean_from_the_starting_surface": {"r²SCAN+rVV10": -0.37, "RPBE": -0.49, "rev-vdW-DF2": -0.34, "HSE06": -0.4}, "methods_on_its_sign": "they agree", "mean_from_6_to_8_in_the_cell": {"r²SCAN+rVV10": -0.36, "RPBE": -0.45, "rev-vdW-DF2": -0.32, "HSE06": -0.39}}, {"reaction": "OH(surface) + 1/2 F₂(g) → F(surface) + 1/2 O₂(g) + 1/2 H₂(g)", "mean_from_the_starting_surface": {"r²SCAN+rVV10": -0.7, "RPBE": -0.82, "rev-vdW-DF2": -0.63, "HSE06": -0.69}, "methods_on_its_sign": "they agree"}], "taking_off_an_atom": {"about": "The energy to take one atom of the surface into the gas, alone or with ligands from within 5 Å. PET-MAD-S ranked up to 12 unlike atoms that have enough within that reach, mostly with only their own and the nearest others, and DFT relaxed what the easiest of those left behind. That had no further search, so each value is an upper bound on its reaction's energy in this cell. A lone atom was taken from a modified site. Bonds and moves are net changes, since a like atom can drop into the hole. Only these products were tried.", "from_this_surface": [{"leaves_as": "HfF₄(g)", "its_unpaired_electrons_in_r²SCAN+rVV10": 0, "energy_eV": {"r²SCAN+rVV10": 6.76, "RPBE": 3.52, "rev-vdW-DF2": 5.68, "HSE06": 5.38}, "methods_on_the_sign": "they agree", "bonds_cut": {"Hf–O": 4, "Hf–F": 6}, "net_bonds_gained_by_the_rest": {"Hf–O": 1}, "its_ligands": "It had 2 of its 4 ligands, and took 2 from other atoms.", "atoms_tried": 4, "largest_move_of_the_rest_Å": 1.85}]}, "the_modified_layer": {"about": "All in r²SCAN+rVV10, as means over each group. For the surface's own atoms, two numbers are the values before and after the modification. Bonds are judged by distance. A back bond joins two of the starting surface's atoms, other than H and terminal groups, and counts as broken once it's 25% longer or another atom has gone into it. ICOHP (more negative for a stronger covalent bond, and not a bond energy) and the bond order ICOBI come from our DFT code's own, still provisional projection, and compare only between bonds of the same elements. Bader's charges are left out where their basins are in doubt. Löwdin's depend on the projection, and show only trends.", "added_atoms": [{"atoms": "8 F, bonded to 2 Hf", "height_over_those_Å": 1.06, "Bader_charge_e": -0.76, "Löwdin_charge_e": -0.45, "F–Hf": {"length_Å": 2.119, "range_Å": [2.06, 2.16], "ICOHP_eV": -4.04, "ICOBI": 0.41}}], "lowest_and_highest_added_atom_over_the_starting_top_Å": [-1.2, -0.54], "mean_distance_to_the_nearest_like_added_atom_Å": {"F": 2.48}, "the_surface's_atoms": [{"atoms": "8 Hf, bonded to 2 F of the added atoms", "rise_Å": 0.0, "Bader_charge_e": [2.71, 2.74], "change_of_Löwdin_charge_e": 0.07, "back_bonds_an_atom": {"before": 6.5, "kept": 4.5, "lost_in_the_exchange": 2.0}, "kept_back_bonds": {"to": "O", "length_Å": [2.134, 2.106], "ICOHP_eV": [-4.59, -5.0], "ICOBI": [0.558, 0.621]}}], "broken_back_bonds_in_the_cell": 0}, "levels_eV": {"about": "The edges are the highest filled and lowest empty levels on the mesh, from the vacuum over the top face. The whole slab's are often states of its untreated back. They are a thin slab's, which may be surface states, and aren't the bulk's ionisation energy or electron affinity.", "edges": {"r²SCAN+rVV10": {"before": {"whole_slab": [-7.09, -2.26]}, "after": {"whole_slab": [-7.96, -3.12]}}, "HSE06": {"before": {"whole_slab": [-7.82, -1.85]}, "after": {"whole_slab": [-8.71, -2.73]}}}, "rise_of_the_vacuum_level_over_the_held_atoms'_potential": {"r²SCAN+rVV10": 0.87, "RPBE": 0.84, "rev-vdW-DF2": 0.85, "HSE06": 0.89}}, "other_structures": {"others_that_r²SCAN+rVV10_relaxed_to_within_0.01_to_0.2_eV_a_cell": 2, "some_with_other_sites_or_bonds (which needn't be the next lowest)": [{"r²SCAN+rVV10_energy_above_this_one_eV_a_cell": 0.8, "added_atoms": "7 F bonded to 2 Hf; 1 F bonded to 1 Hf. Broken bonds of the surface's own: 1."}]}, "structure": {"about": "Relaxed in r²SCAN+rVV10, in Cartesian Å, and without its 74 deepest atoms.", "cell": [[10.179, 0.0, 0.0], [0.0, 10.368, 0.0], [0.0, 0.0, 31.0]], "added": ["F 2.67 9.30 12.94", "F 7.76 4.12 12.94", "F 7.94 9.11 12.92", "F 2.85 3.93 12.92", "F 2.50 1.46 12.75", "F 7.58 6.65 12.75", "F 5.39 4.28 12.28", "F 0.30 9.47 12.28"], "others": ["O 2.52 6.67 12.73", "O 7.61 1.49 12.73", "O 5.44 9.48 12.18", "O 0.35 4.30 12.18", "Hf 8.79 0.28 11.80", "Hf 3.70 5.47 11.80", "Hf 3.85 0.16 11.78", "Hf 8.94 5.35 11.78", "Hf 1.65 7.99 11.56", "Hf 6.74 2.80 11.56", "Hf 6.65 8.10 11.51", "Hf 1.56 2.92 11.51", "O 5.02 1.75 11.24", "O 10.11 6.94 11.24", "O 5.09 6.81 11.18", "O 10.18 1.63 11.18", "O 8.29 3.90 10.47", "O 3.20 9.09 10.47", "O 3.13 3.97 10.44", "O 8.22 9.15 10.44", "O 2.75 1.24 10.20", "O 7.84 6.42 10.20", "O 7.78 1.29 10.18", "O 2.69 6.47 10.18", "O 5.94 3.54 9.65", "O 0.85 8.73 9.64", "O 5.95 8.68 9.58", "O 0.86 3.49 9.58", "Hf 4.27 2.40 9.29", "Hf 9.36 7.59 9.29"]}, "run_times": ["r²SCAN+rVV10 relaxation of the starting surface in our DFT code, with other functionals' single points (120 atoms): 681 s on 16 vCPUs (AMD EPYC).", "r²SCAN+rVV10 relaxations of a gas in our DFT code, with other functionals' single points, 6 runs (2 to 5 atoms): 29 to 1,851 s each on 8 vCPUs (AMD EPYC).", "relaxations with the treatment undone, on the learned potential PET-MAD-S (1.6): 417 s on 16 vCPUs (AMD EPYC).", "HSE06 single points in our DFT code, from r²SCAN+rVV10's states, 2 runs (112 to 120 atoms): 62 to 86 s each on one H200.", "basin hopping on the learned potentials PET-MAD-XS and PET-MAD-S (1.6), 2 runs (112 atoms): 2,187 to 2,554 s each on 16 vCPUs (AMD EPYC).", "r²SCAN+rVV10 relaxations of a coverage's candidates in our DFT code, with other functionals' single points (112 atoms): 3,147 s on 16 vCPUs (Intel Xeon).", "relaxations with a learned potential, and not DFT, 2 runs (112 atoms): 2 s each on one shared H100.", "r²SCAN+rVV10 relaxations of the surfaces that products leave behind, in our DFT code, with other functionals' single points (107 atoms): 719 s on 16 vCPUs (AMD EPYC)."]}